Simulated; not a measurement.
{"formula": "CrFeRuGa", "space_group": "Imm2", "property": "orbital make-up of the electronic states", "method": {"name": "r²SCAN, with Löwdin's projections of the states", "program": "our DFT code", "known_error": "In our tests on 61 crystals, our DFT code and VASP agreed within 0.05 eV on a centre and 1 point on a share nine times in ten, but another choice of orbitals often changes a share by 10 to 60% of itself, and typically moves a centre by 0.1 eV, or by 0.3 for an early metal's d and 0.7 for a metal's p."}, "notes": ["Our DFT code projects the states on free atoms' orbitals, made orthogonal by Löwdin's method, and our own script averages over energy, so counts and shares are approximate.", "A shell's centre is the mean energy of the middle 80% of its filled states, over all its element's atoms, and its marks are the means around their 10% and 90% points. Its count includes its share of the bonds, so a formally empty shell has one too.", "Energies are from the Fermi level, and states are counted down to −12 eV, or −17 for Cr 3d, Ga 4s and Ga 4p. A shell may have gaps between its marks, so its centre is a mean and needn't be a level. Weight in a distant band can pull a mark far out, and the centre too.", "Densities of states are of both spins, and are converged to about 5%, except beside narrow peaks and in dips. Those at the Fermi level are averaged over about 0.1 eV, so beside a steep edge they take in its tail.", "The rest of the states lies in shells that aren't named, such as most elements' outer s, or in no orbital, as between the atoms. Most metals' empty p shells aren't projected on, so their neighbours' counts and shares take in part of that weight.", "The remaining notes are on the crystal's structure and ground state.", "r²SCAN puts the magnetic metals Cr, Fe and Co too low in energy beside many of their compounds, so one that has been made can seem unstable, most of all where that element is among its competing phases.", "r²SCAN can give a metal moments that are too large, or that the real one lacks, and can choose the wrong order."], "caution": "The crystal's structure or ground state is in some doubt; see the notes after the results.", "values": {"filled_shells": {"Cr 3d": {"electrons_per_atom": 5.0, "centre_eV": -2.16, "lower_mark_eV": -4.5, "upper_mark_eV": -0.5}, "Fe 3d": {"electrons_per_atom": 6.6, "centre_eV": -3.17, "lower_mark_eV": -4.8, "upper_mark_eV": -0.9}, "Ru 4d": {"electrons_per_atom": 7.4, "centre_eV": -2.67, "lower_mark_eV": -4.9, "upper_mark_eV": -0.8}, "Ga 4s": {"electrons_per_atom": 1.2, "centre_eV": -7.4, "lower_mark_eV": -9.1, "upper_mark_eV": -2.2}, "Ga 4p": {"electrons_per_atom": 2.5, "centre_eV": -3.6, "lower_mark_eV": -6.2, "upper_mark_eV": -0.8}}, "states_at_the_fermi_level_per_eV_per_atom": 0.7, "mean_states_per_eV_per_atom_in_ranges_from_the_fermi_level": {"−1.5 to 0 eV": 0.89, "−0.3 to 0 eV": 0.63, "0 to 0.3 eV": 0.54, "0 to 1.5 eV": 0.79}, "shares_at_the_fermi_level_percent": {"Fe 3d": 32, "Cr 3d": 30, "Ru 4d": 20, "Ga 4p": 8, "Ga 4s": 2, "the rest": 8}, "states_at_the_fermi_level_per_eV_per_atom_of_its_element": {"Cr 3d": 0.85, "Fe 3d": 0.89, "Ru 4d": 0.55, "Ga 4s": 0.062, "Ga 4p": 0.22}}, "structure": {"cell": {"a": 3.518, "b": 3.888, "c": 7.796}, "sites": [["Cr", "2a", 0, 0, 0], ["Fe", "2b", 0, 0.5, 0.2568], ["Ru", "2b", 0, 0.5, 0.7544], ["Ga", "2a", 0, 0, 0.5078]], "relaxed_in": "r²SCAN", "starting_structure": "a calculated one from the Open Quantum Materials Database"}, "ground_state": {"method": "r²SCAN", "program": "our DFT code", "energy_above_hull_meV_per_atom": 112, "magnetic_order": "ferrimagnetic"}, "notes_on_the_results": {"notes": ["Within 1.5 eV of the Fermi level the density of states, per eV and atom and averaged over about 0.1 eV, is highest (1.19) at +1.15 eV. Within 1.5 eV of the Fermi level it is lowest (0.35) at +0.35 eV.", "The remaining notes are on the crystal's structure and ground state.", "The crystal's relaxation began in space group F-43m with 4 atoms in the primitive cell, and didn't keep that symmetry.", "The ground state leaves out spin–orbit coupling, which is strong on Ru, and can change or remove the moments, and with them the order and any gap."]}, "run_times": {"this_property": ["Our DFT code, r²SCAN single point with density of states (4 atoms, 11×11×11 k-mesh, 20×20×20 k-mesh for the density of states, spin-polarised): 5.2 min on 4 vCPUs (Intel Xeon)."]}}